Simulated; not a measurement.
{"material": "amorphous Si₇₅B₂₅ oxynitride with 51% N", "nominal_atomic_percent": {"B": 10.02, "N": 30.55, "O": 29.35, "Si": 30.07}, "how_its_cells_were_made": "The learned potential PET-MAD-S 1.6 cooled 6 melts of about 99 atoms (starting temperature 3700 to 4400 K) at 100 to 120 K/ps, with its pressure corrected to DFT's, to 45% of their starting temperature, and then to 300 K in a few ps. VASP, in r²SCAN+rVV10 without spin, then relaxed each glass's atoms and volume at 0 K. Springs kept the hot anions from pairing. So fast a quench leaves more disorder than a real glass has, and the composition may really crystallise or unmix.", "cell": "Number 1 of 6. One cell's values scatter about the glass's.", "atoms_in_the_cell": {"B": 10, "N": 30, "O": 30, "Si": 30}, "structure": {"method": "A learned potential's quench, last relaxed in r²SCAN+rVV10 by our DFT code.", "cubic_cell_side_angstrom": 10.452, "positions_angstrom": {"B": [[2.58, 7.97, 8.68], [7.11, 3.81, 3.81], [4.12, 9.0, 6.93], [1.04, 1.18, 0.02], [3.75, 3.87, 10.45], [1.03, 1.52, 2.53], [6.21, 7.28, 7.46], [7.61, 1.39, 0.95], [8.44, 6.11, 7.34], [10.4, 0.08, 4.14]], "N": [[1.76, 8.08, 9.82], [1.51, 6.1, 5.36], [7.38, 0.02, 1.45], [6.8, 1.86, 10.27], [10.24, 2.64, 6.12], [9.28, 7.83, 5.08], [0.95, 1.13, 3.93], [2.08, 3.43, 5.1], [8.25, 4.37, 3.21], [5.73, 6.39, 8.55], [1.6, 4.37, 7.5], [4.29, 3.83, 1.34], [1.26, 2.93, 2.25], [0.37, 6.01, 9.3], [7.93, 9.7, 9.6], [7.45, 7.06, 6.82], [2.91, 6.58, 8.36], [4.98, 7.86, 6.89], [2.93, 9.06, 7.8], [2.39, 4.44, 10.33], [9.51, 5.47, 6.51], [5.25, 8.83, 2.47], [0.11, 6.69, 3.37], [1.48, 0.16, 9.64], [9.88, 4.45, 0.71], [4.15, 5.34, 6.17], [8.06, 8.12, 2.49], [10.07, 8.59, 0.54], [6.59, 4.23, 5.17], [8.33, 5.86, 8.77]], "O": [[2.91, 7.6, 3.52], [7.3, 7.41, 0.23], [5.3, 9.94, 10.36], [9.94, 8.45, 8.27], [2.39, 5.13, 2.89], [0.79, 2.43, 10.16], [6.07, 0.61, 8.06], [6.08, 6.78, 4.21], [5.08, 2.28, 6.3], [6.9, 9.05, 4.72], [3.55, 1.22, 8.24], [4.67, 5.0, 3.53], [9.49, 0.73, 7.84], [7.96, 9.57, 6.91], [8.61, 2.19, 1.48], [9.52, 0.26, 5.18], [10.35, 9.49, 3.28], [6.69, 3.51, 7.96], [3.65, 2.53, 3.45], [1.67, 0.84, 6.63], [6.8, 4.64, 10.42], [9.67, 3.66, 8.53], [6.32, 2.87, 3.11], [7.67, 1.93, 6.1], [4.59, 3.54, 9.42], [3.99, 6.7, 1.41], [4.44, 10.16, 6.25], [0.9, 0.69, 1.39], [4.85, 1.08, 1.84], [2.63, 9.17, 1.51]], "Si": [[4.34, 6.39, 7.55], [7.89, 8.4, 5.83], [8.8, 3.75, 1.83], [1.87, 5.35, 8.91], [10.21, 6.4, 5.22], [6.95, 6.18, 9.7], [9.14, 1.35, 6.36], [5.68, 10.19, 1.49], [0.14, 7.68, 9.58], [9.51, 8.07, 3.38], [10.36, 4.02, 7.11], [3.96, 5.28, 2.15], [6.58, 8.14, 3.41], [2.28, 0.22, 8.07], [1.02, 3.68, 0.71], [2.35, 3.46, 3.46], [6.26, 3.34, 9.52], [8.88, 9.7, 8.23], [8.23, 8.83, 0.77], [4.9, 2.57, 2.43], [9.54, 4.95, 9.52], [6.52, 3.04, 6.4], [1.34, 9.33, 0.43], [4.77, 0.98, 7.19], [3.69, 8.16, 2.19], [1.73, 6.53, 3.74], [5.42, 5.45, 4.9], [6.53, 0.25, 9.56], [1.23, 1.97, 5.5], [2.44, 4.82, 6.08]]}}, "density": {"method": "The volume that VASP's r²SCAN+rVV10 gave after the learned potential's quench.", "known_error": "It was 4% from the measured density (root mean square) in 45 oxide glasses and dense films.", "g_per_cm3": 2.69}, "thermal_conductivity": {"method": "Calculated by the harmonic theory of Allen and Feldman, in r²SCAN+rVV10 without spin, by our plane-wave PAW DFT code. That relaxed the cell's atoms again at its volume, to 0.003 eV/Å, and found its force constants by perturbation theory, at 500 eV and Γ. They were interpolated to 4×4×4 wavevectors, with the long-ranged forces of the Born charges. A mode's diffusivity sums its couplings to the others by the heat flux, and we gave that sum's delta function a Gaussian's standard deviation of 1.9 meV, which is four spacings of the lower half of the modes. The modes have Bose–Einstein statistics, and the structure is frozen at every temperature. Anharmonicity, the long free paths of sound waves, any electrons' heat and a film's interfaces are left out.", "known_error": "It usually reads low, and it failed its check on films. For about 55 bulk oxide glasses at room temperature, it gave a median 0.8 of the measured value, and 0.65 to 1.1 for eight in ten. About a quarter of those were measured as diffusivities, which we multiplied by our own heat capacities. For 19 oxide and nitride films the median was 0.8 too, but that range was 0.5 to 1.6, and it predicted the changes between one laboratory's films no better than assuming none. In–Zn and In–Ga–Zn oxides read 0.45 to 0.75, and no oxide of Hf or Zr could be checked. Other temperatures are nearly unchecked, and the cold values can be much lower still, as Si₃N₄'s was at 100 K.", "at_300_k_w_per_m_k": 1.09, "along_x_y_and_z_at_300_k_w_per_m_k": [1.04, 1.11, 1.13], "by_temperature_w_per_m_k": {"100 K": 0.425, "150 K": 0.661, "200 K": 0.845, "250 K": 0.986, "300 K": 1.09, "400 K": 1.24, "500 K": 1.34, "600 K": 1.4}}, "dielectric_response": {"method": "Perturbation theory in r²SCAN+rVV10 by our DFT code, on a shifted 2×2×2 mesh, with the ions' part from the harmonic modes at Γ. One soft mode can dominate that part in a cell.", "known_error": "These weren't themselves checked against measurements. In 356 oxide cells both constants were a median 2% above those of a method in VASP, whose static constant erred by about 25% against measured oxides. That one was 1.6 to 1.8 times too high for five of nine films with much La or Zr, and only 0.4 to 0.6 of the four highest measured constants, those of Nb₂O₅, SrTa₂O₆, LaLuO₃ and a bismuth borate.", "electronic_dielectric_constant": 3.16, "static_dielectric_constant": 6.17, "mean_born_charges_e": {"B": 2.12, "N": -2.17, "O": -1.83, "Si": 3.3}}, "run_times": ["r²SCAN+rVV10 relaxation, perturbation theory with a field and Allen–Feldman sums in our DFT code (100 atoms): 227 s on 16 vCPUs (AMD EPYC)."]}